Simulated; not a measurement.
{"formula": "Al4C2SeS", "space_group": "I-4", "property": "point defect", "of": {"defect": "Se on S's site"}, "method": {"name": "HSE06 supercell at one k-point, with the atoms held where r²SCAN left them after a search in PBEsol, and corrected for its size", "program": "VASP 6.6.1, with our DFT code for the band gap and the permittivities, and pydefect 0.10.1 for the correction", "known_error": "This sort of defect wasn't checked systematically, but donors' levels deeper than 0.1 eV were 0.3 eV from measured ones on average, and anion vacancies' 0.5 eV."}, "notes": ["Charges from +2 to −2 were calculated, in a supercell of 64 atoms whose images lie 10.2 Å apart. There, at one mean-value k-point, away from Γ, VASP relaxed 13 defect structures with PBEsol, and then, with r²SCAN, the best at each charge that the defect held. A relaxation stops, often at its first step in the second functional, once it is predicted to gain under 4 meV more in the first or 8 meV in the second, and that gain is counted. One that runs out of steps may have up to 50 meV left. The size correction (after Kumagai and Oba) uses a static permittivity of 9.1 to 10.9 by axis.", "VASP then ran HSE06 on one of the defect's structures and on the perfect cell, with the atoms held. Those are the states that were stable in r²SCAN or might become so, and the hybrid hasn't tested any other charge. The valence-band top is the perfect cell's highest level, moved by r²SCAN's step from its k-point to the true top, and the gap of 2.3 eV is HSE06's by our DFT code.", "An electron that might trap itself beside it wasn't sought. Only the nearest neighbours are listed, so longer bonds may be left out.", "The remaining notes are on the crystal's structure and ground state.", "The gap in r²SCAN is typically 20 to 30% too narrow, by our tests."], "structure": {"cell": {"a": 5.099, "c": 9.741}, "sites": [["Al", "8g", 0.1685, 0.2448, 0.1273], ["C", "2a", 0, 0, 0], ["C", "2c", 0, 0.5, 0.25], ["Se", "2b", 0, 0, 0.5], ["S", "2d", 0, 0.5, 0.75]], "relaxed_in": "r²SCAN", "starting_structure": "a calculated one from the Open Quantum Materials Database"}, "values": {"host_band_gap_eV": 2.29, "stable_charges": [0], "transition_levels": []}, "ground_state": {"method": "r²SCAN", "program": "our DFT code", "energy_above_hull_meV_per_atom": 8, "magnetic_order": "none"}, "notes_on_the_results": {"notes": ["The defect is neutral at every Fermi level, with no level found in the gap. No positive state was found to be stable in the gap. No negative state was found to be stable in the gap.", "Counting from the valence-band top, the study from r²SCAN's energies, in the same gap, has no level in the gap.", "At a charge of 0, it has 4 Al at 2.49 Å, where S had 4 Al at 2.42 Å."]}, "run_times": {"this_property": ["Our DFT code, r²SCAN single point (8 atoms, 75 k-points): 5 s on 4 vCPUs (AMD EPYC).", "Our DFT code, HSE06 single point with band energies (8 atoms, 75 k-points, bands at 2 k-points): 40 s on 16 vCPUs (AMD EPYC).", "Our DFT code, r²SCAN single point with band energies (8 atoms, 128 k-points, bands at 4 k-points): 7 s on 4 vCPUs (AMD EPYC).", "Our DFT code, r²SCAN DFPT Γ-point phonons, permittivity and Born charges with their ground state (8 atoms, 128 k-points, further k-points of its own for the field's response): 23 s on 16 vCPUs (AMD EPYC).", "pydefect, finite-size charge corrections, 11 runs: 2 s each on 4 vCPUs, summing to 22 s.", "Its runs, timed or not, include those on the perfect crystal, and the semilocal search for the defect's structures."]}}